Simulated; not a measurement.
{"formula": "CaLaMgTaO6", "space_group": "Pc", "property": "orbital make-up of the electronic states", "method": {"name": "r²SCAN, with Löwdin's projections of the states", "program": "our DFT code", "known_error": "In our tests on 61 crystals, our DFT code and VASP agreed within 0.05 eV on a centre and 1 point on a share nine times in ten, but another choice of orbitals often changes a share by 10 to 60% of itself, and typically moves a centre by 0.1 eV, or by 0.3 for an early metal's d and 0.7 for a metal's p."}, "notes": ["Our DFT code projects the states on free atoms' orbitals, made orthogonal by Löwdin's method, and our own script averages over energy, so counts and shares are approximate.", "A shell's centre is the mean energy of the middle 80% of its filled states, over all its element's atoms, and its marks are the means around their 10% and 90% points. Its count includes its share of the bonds, so a formally empty shell has one too.", "What a shell has below the lowest energy that is counted, as in the 2s bands of N, O and F, is left out, so its count can be short.", "Energies are from the valence-band top, and states are counted down to −12 eV. A shell may have gaps between its marks, so its centre is a mean and needn't be a level. Weight in a distant band can pull a mark far out, and the centre too.", "The shares of the highest filled and the lowest empty state are means over any states that are degenerate with them. Those within 0.3 eV can differ, since a flatter band nearby can outweigh that state.", "The rest of the states lies in shells that aren't named, such as most elements' outer s, or in no orbital, as between the atoms. Most metals' empty p shells aren't projected on, so their neighbours' counts and shares take in part of that weight.", "The empty d shell of Ca is projected on for the shares, and not for the counts.", "The d shells of Ca and La are wide enough to take in part of the neighbours' states, so their weight in the filled states can be too high.", "The f shell of La is empty in the free atom, so its count is mixed in from other states, and its weight in the filled states depends much on the projection.", "r²SCAN puts the empty f levels of La too low, so their share of the lowest empty states can be too high.", "These states are calculated without spin–orbit coupling, which would split Ta 5d.", "The remaining notes are on the crystal's structure and ground state.", "In a wide-gap oxide of Ti, V, Nb, Ta, Mo or W, the gap in r²SCAN is typically 0 to 15% below the measured edge of absorption, by our tests."], "structure": {"cell": {"a": 5.54, "b": 5.644, "c": 9.63, "beta": 125.04}, "sites": [["Ca", "2a", 0, 0.2026, 0], ["La", "2a", 0.4777, 0.2885, 0.4974], ["Mg", "2a", 0.2373, 0.2501, 0.7493], ["Ta", "2a", 0.7358, 0.2481, 0.2473], ["O", "2a", 0.0648, 0.0441, 0.2923], ["O", "2a", 0.4036, 0.4478, 0.2035], ["O", "2a", 0.4879, 0.0357, 0.7024], ["O", "2a", 0.5854, 0.2736, 0.0053], ["O", "2a", 0.8976, 0.2211, 0.4927], ["O", "2a", 0.9841, 0.465, 0.7983]], "relaxed_in": "r²SCAN", "starting_structure": "a calculated one from the Materials Project"}, "values": {"filled_shells": {"La 5d": {"electrons_per_atom": 1.2, "centre_eV": -2.32, "lower_mark_eV": -3.8, "upper_mark_eV": -0.7}, "La 4f": {"electrons_per_atom": 0.2, "centre_eV": -1.29, "lower_mark_eV": -3.2, "upper_mark_eV": -0.3}, "Ta 5d": {"electrons_per_atom": 2.3, "centre_eV": -3.18, "lower_mark_eV": -4.0, "upper_mark_eV": -2.1}, "O 2p": {"electrons_per_atom": 5.0, "centre_eV": -1.66, "lower_mark_eV": -3.6, "upper_mark_eV": -0.3}}, "shares_within_0.3_eV_of_the_valence_band_top_percent": {"O 2p": 94, "La 5d": 1, "Ca 3d": 1, "La 4f": 1, "the rest": 3}, "shares_within_0.3_eV_of_the_conduction_band_bottom_percent": {"Ta 5d": 49, "La 4f": 19, "O 2p": 15, "La 5d": 9, "Ca 3d": 3, "the rest": 4}, "shares_of_the_highest_filled_state_percent": {"O 2p": 94, "La 5d": 1, "Ca 3d": 1, "La 4f": 1, "the rest": 3}, "shares_of_the_lowest_empty_state_percent": {"Ta 5d": 51, "La 4f": 19, "O 2p": 15, "La 5d": 8, "Ca 3d": 2, "the rest": 5}}, "ground_state": {"method": "r²SCAN", "program": "our DFT code", "energy_above_hull_meV_per_atom": 0, "magnetic_order": "none"}, "run_times": {"this_property": ["Our DFT code, r²SCAN single point with density of states, 2 runs (20 atoms, 100 k-points, 700-point k-mesh for the density of states): 71 to 81 s each on 16 vCPUs (AMD EPYC).", "Of these, the runs added for the analysis of the shells (methods run: r²SCAN) used 19 vCPU-minutes.", "Of these, the runs added for the analysis of the band edges (methods run: r²SCAN) used 22 vCPU-minutes.", "A calculation may also rest on runs that weren't added for it."]}}